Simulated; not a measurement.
{"step": "Ge• + H₂ → Ge–H + H", "site": "a dangling bond on Ge, backed by three Ge", "place": "0.9 Å into the Ge from interface 1, Ge(001) under nitrided GeO₂", "stack": "nitrided GeO₂ on Ge(001)", "series": ["the step X• + H₂ → X–H + H (X is the site's own atom), at the dangling bonds in a stack of nitrided GeO₂ on Ge(001)"], "model": "The clean cell has 193 atoms and is 11.4 × 11.4 Å in the plane. It repeats 17 Å of Ge and 11 Å of amorphous GeO₂, with no vacuum. In the plane the Ge has r²SCAN's lattice constant (a = 5.677 Å). The film is one small, fully bonded network of about 3.6 g/cm³, which stands in for the glass. It has five N atoms near interface 1 and three near interface 2, but its band edges and permittivity are taken as the pure oxide's. The channel's atoms with one, two and three bonds to O or N number 1, 7 and 0 at interface 1, and 4, 3 and 1 at interface 2. The cell is one of 48 networks that were annealed by switching bonds under a model of springs, with four H atoms on chosen sorts of site. The learned potential PET-MAD relaxed the lowest, and r²SCAN chose among eight for a low energy, a clean gap, a small field in the channel and a usual density. The cell was aged until 47 anneals and pushes with PET-MAD proposed nothing that r²SCAN put 0.01 eV lower. r²SCAN then relaxed its atoms and its period. A real interface has many local structures, and this is only one.", "method": "Plane-wave PAW DFT in our DFT code, with waves that fade out about a cutoff of 510 eV and end at 561, the one k-point (¼, ¼, ¼) and 0.01 eV of Gaussian smearing. A model of springs sketched routes for this step, with its possible partners and the sides from which they meet. A learned potential followed those, and proposed 2 routes. The meta-GGA r²SCAN took a single point at each one's top, and relaxed the ends of each, with all atoms free in a fixed lattice. It ran a climbing-image nudged elastic band of five inner images on 1 of them. The screened hybrid HSE06 then relaxed that route's ends and band again. The values in the double range-separated hybrid HISS and the long-range corrected hybrid LC-ωPBE are single points on HSE06's structures. The values in r²SCAN+rVV10 and the GGA RPBE are single points on r²SCAN's structures. The periodic images of each stage's fitted dipole are removed by this study's own model of layered dielectrics. Every functional's start, top and end were solved with a search for lower electronic states. This is one step at one site of one model, and another mechanism can be lower. The energies have no vibrations, tunnelling or temperature.", "known_errors": "Against 10 measured activation energies of H₂'s reaction with dangling bonds and of the H's loss, with zero-point terms, HSE06 was 0.35 eV off on average (16% of their size). That missed our marks, but beat predicting no change between like cases. The others' mean misses were: HISS 0.36 eV (17%), r²SCAN 0.39 eV (18%). At the Si and Ge of a channel, its barriers counted from H₂ in the gas were on average 0.33 eV too low (21%), and its energies to free an H atom 0.48 eV too high (18%). Some of the measured barriers count from H₂ dissolved in the oxide, which could move that first error by 0.1 eV (6%) either way. Those are all in Si, SiGe, SiC or SiO₂, and no other material's, passivant's or step's energy was checked. In 162 cases drawn at random, a wider search from another seed found a top over 0.1 eV lower in r²SCAN for 11, by up to 1.05 eV (65% of its barrier). In 124 cases, VASP's r²SCAN barrier on the same structures differed by 0.01 eV on average (0.9%). A site alone was relaxed once from the clean stack's structure, with no search for lower forms. ", "notes": ["In HSE06 and r²SCAN the H that is given off ends bonded to Ge88, and not as a free atom.", "In r²SCAN the program warned that an end may lie above its minimum, which would make the barrier from it too low.", "In r²SCAN the path dips at least 0.06 eV under its end on that side of the top, so the barrier from that dip is higher.", "In HSE06, r²SCAN, r²SCAN+rVV10 and RPBE the end has a hole in the stack's own bands, or on atoms further from the site. Its energy then may depend on this thin cell, so no barrier or reaction energy uses it.", "In HISS and LC-ωPBE the end has spin or a change of bonds elsewhere in the stack. Its energy then depends on this thin cell, so no barrier or reaction energy uses it.", "In r²SCAN, r²SCAN+rVV10 and RPBE the top has a hole in the stack's own bands, or on atoms further from the site. Its energy then may depend on this thin cell, so no barrier or reaction energy uses it."], "conventions": "The reaction energy is the end's less the start's. Each is this route's own local minimum, with the reactants or the products side by side, and their lowest form can lie well under it. Atoms keep their numbers in the clean stack, but for added ones and the site's own H, which follow those, and z runs across the layers. Each near atom is given in one periodic image, so a bond may cross the cell's edge. An IAO charge is an atom's charge in our DFT code's intrinsic atomic orbitals.", "bonds_in_HSE06": {"broken": ["Ge75–Ge88", "H194–H195"], "formed": ["Ge88–H195", "Ge94–H194"]}, "barrier_eV": {"HSE06": 0.96, "HISS": 1.14, "LC-ωPBE": 1.37}, "eV over the neutral dangling bond alone and H₂ in the gas": {"start": {"HSE06": 0.33, "HISS": 0.27, "LC-ωPBE": 0.27, "r²SCAN": 0.26, "r²SCAN+rVV10": 0.15, "RPBE": 0.62}, "top": {"HSE06": 1.29, "HISS": 1.42, "LC-ωPBE": 1.64}}, "eV over the neutral passivated site alone and a free H atom": {"start": {"HSE06": -1.17, "HISS": -1.1, "LC-ωPBE": -0.96, "r²SCAN": -1.37, "r²SCAN+rVV10": -1.44, "RPBE": -1.23}, "top": {"HSE06": -0.22, "HISS": 0.04, "LC-ωPBE": 0.41}}, "reaction_energy_between_the_separated_parts_eV": {"HSE06": 1.5, "HISS": 1.38, "LC-ωPBE": 1.23, "r²SCAN": 1.63, "r²SCAN+rVV10": 1.6, "RPBE": 1.86}, "agreement_of_the_functionals": {"spread_of_the_barrier": "0.41 eV, or 43% of HSE06's barrier"}, "paths": {"HSE06": {"distance_along_it_angstrom": [0.0, 0.57, 1.3, 1.97, 2.81, 3.51, 3.57], "uncorrected_energy_eV": [0.0, 0.04, 0.26, 0.95, 0.53, 0.43, 0.43], "lengths_angstrom": {"Ge75–Ge88": [2.52, 2.5, 2.5, 2.74, 2.98, 3.31, 3.36], "Ge88–H195": [2.93, 2.74, 2.41, 1.8, 1.56, 1.55, 1.55], "Ge94–H194": [2.73, 2.51, 2.18, 1.66, 1.52, 1.52, 1.52], "H194–H195": [0.75, 0.75, 0.76, 1.16, 2.15, 2.45, 2.45]}}, "r²SCAN": {"distance_along_it_angstrom": [0.0, 0.63, 1.34, 2.01, 2.51, 3.21, 3.72], "uncorrected_energy_eV": [0.0, 0.04, 0.26, 0.87, 0.62, 0.38, 0.44], "lengths_angstrom": {"Ge75–Ge88": [2.52, 2.51, 2.51, 2.81, 2.91, 3.07, 3.26], "Ge88–H195": [2.94, 2.73, 2.41, 1.75, 1.57, 1.55, 1.55], "Ge94–H194": [2.75, 2.49, 2.17, 1.67, 1.53, 1.52, 1.52], "H194–H195": [0.74, 0.75, 0.76, 1.14, 1.74, 2.23, 2.49]}}}, "hydrogen's_vibrations_in_r²SCAN": {"moving_atoms_with_all_others_held": ["H194", "H195"], "harmonic_modes_per_cm": {"start": [296, 355, 387, 499, 530, 4341], "top": ["1034i", 580, 699, 824, 1042, 1458], "end": [553, 568, 581, 669, 1979, 2127], "H₂ in the gas": [4437]}, "zero_point_energy_to_add_eV": {"barrier": {"H": -0.112, "D": -0.079}, "top_over_H₂_in_the_gas": {"H": 0.01, "D": 0.01}, "reverse_barrier": {"H": -0.116, "D": -0.082}, "reaction_energy": {"H": 0.004, "D": 0.003}}}, "rates": {"about": "Estimates as (kT/h) exp(−barrier/kT), with any zero-point term above, and with no entropy or tunnelling. They are for atoms that already lie as at that end, so the supply of a reactant isn't in them. A barrier under 0.15 eV has none, nor has a path with no top between its ends, or an end that is held or that lies over a dip. The isotope ratio is from the harmonic partition functions of the modes above. An error of 0.1 eV is a factor of 18 at 125 °C, and of 6 at 400 °C.", "forward at 125 °C": {"log10_per_second": {"HSE06": 2.2, "HISS": -0.1, "LC-ωPBE": -3.0}, "spread_in_decades": 5.2, "rate_over_that_with_D_for_every_moving_H": 4.3}, "forward at 400 °C": {"log10_per_second": {"HSE06": 6.8, "HISS": 5.5, "LC-ωPBE": 3.7}, "spread_in_decades": 3.1, "rate_over_that_with_D_for_every_moving_H": 2.8}}, "electrons_in_HSE06": {"gap of Ge, eV": 0.67, "start": {"iao_charges": {"H194": 0.02, "H195": -0.01, "Ge94": -0.01}, "hirshfeld_spins": {"Ge94": 0.49}, "localised orbitals over the valence edge of Ge": [{"eV": -0.58, "spin": "up", "filling": 1.0, "largest_shares": {"Ge94": 0.25, "Ge86": 0.04, "Ge78": 0.04, "Ge97": 0.04}}, {"eV": 0.58, "spin": "down", "filling": 0.0, "largest_shares": {"Ge94": 0.34, "Ge86": 0.06}}]}, "top": {"iao_charges": {"H194": 0.0, "H195": -0.02, "Ge94": 0.02}, "hirshfeld_spins": {"Ge75": 0.12, "H195": 0.12, "Ge94": 0.1, "Ge91": 0.07}, "localised orbitals over the valence edge of Ge": [{"eV": 0.25, "spin": "down", "filling": 0.0, "largest_shares": {"H195": 0.12, "Ge75": 0.1, "Ge91": 0.07, "Ge94": 0.06}}]}, "end": {"iao_charges": {"H194": 0.01, "H195": -0.04, "Ge94": 0.01}, "hirshfeld_spins": {"Ge75": 0.42}}}, "ends_in_HSE06": {"start": [{"atom": "H194", "bonds_angstrom": {"H195": 0.746}}, {"atom": "H195", "bonds_angstrom": {"H194": 0.746}}, {"atom": "Ge94", "bonds_angstrom": {"Ge85": 2.421, "Ge86": 2.438, "Ge97": 2.439}, "bond_angles_degrees": [102.8, 108.4, 112.7]}], "end": [{"atom": "H194", "bonds_angstrom": {"Ge94": 1.523}}, {"atom": "H195", "bonds_angstrom": {"Ge88": 1.547}}, {"atom": "Ge94", "bonds_angstrom": {"H194": 1.523, "Ge85": 2.417, "Ge97": 2.421, "Ge86": 2.433}, "bond_angles_degrees": [105.1, 108.3, 108.9, 109.2, 112.5, 113.0]}]}, "near_atoms_in_HSE06_angstrom": {"start": {"H195": [-0.44, 0.01, 0.89], "H194": [0.04, -0.5, 1.14], "Ge88": [0.66, 1.57, -1.34], "Ge91": [2.36, 0.03, -0.43], "O167": [2.21, -0.96, 1.07], "Ge94": [-0.55, -2.76, -0.27], "O178": [-2.14, 1.41, 0.34], "Ge80": [-0.65, 0.12, -2.93], "Ge85": [-2.04, -1.4, -1.6], "O154": [-1.12, 1.29, 3.04], "Ge95": [-3.31, 0.16, -0.2], "Ge114": [-2.07, 2.18, 1.93], "Ge96": [-0.31, 3.62, -0.09], "O181": [-0.87, -1.58, 3.24], "O153": [1.81, 2.26, 2.27], "Ge129": [-0.54, -0.02, 3.99], "O168": [-4.0, -0.38, 1.34], "O180": [1.18, 0.21, 4.16], "Ge132": [3.54, -1.2, 2.2], "Ge75": [2.13, 2.82, -2.96], "Ge86": [0.72, -4.2, -1.77], "Ge97": [-2.09, -4.02, 1.15], "O172": [-3.63, -3.14, 1.4], "N102": [-1.19, -4.49, 2.73]}, "top, those over 0.1 Å from the start": {"H195": [0.0, 0.0, 0.0], "H194": [-0.03, -1.13, 0.24], "Ge88": [0.49, 1.35, -1.09], "Ge91": [2.47, 0.02, -0.41], "Ge94": [-0.62, -2.6, -0.26], "O178": [-2.27, 1.47, 0.25], "Ge85": [-2.18, -1.43, -1.68], "O154": [-1.0, 1.11, 2.75], "Ge75": [2.02, 2.75, -2.88], "Ge86": [0.71, -4.11, -1.69]}, "end, those over 0.1 Å from the start": {"H195": [-0.49, 0.28, 0.17], "H194": [0.34, -1.98, 0.59], "Ge88": [0.29, 1.19, -0.81], "O178": [-2.49, 1.65, 0.25], "O154": [-1.05, 1.08, 2.66], "Ge129": [-0.54, -0.04, 3.87], "Ge75": [2.17, 2.88, -3.03]}}, "run_times": ["r²SCAN relaxation in our DFT code (193 atoms): 110 s on 16 vCPUs (AMD EPYC).", "r²SCAN single point with a search for lower states in our DFT code, 5 runs (192 to 194 atoms): 179 to 1,306 s each on 16 vCPUs (AMD EPYC, Intel Xeon, Intel Xeon 6975P-C).", "sketches of the reaction's routes from a model of springs: 4 s on 2 vCPUs (AMD EPYC).", "searches for saddles and their ends with a learned potential, and not DFT (194 atoms): 50 s on one shared H100.", "r²SCAN single point in our DFT code, 2 runs (194 atoms): 187 to 281 s each on 16 vCPUs (AMD EPYC 9755, Intel Xeon 6975P-C).", "r²SCAN relaxation of a reaction's end in our DFT code, 5 runs (192 to 194 atoms): 230 to 709 s each on 16 vCPUs (AMD EPYC, AMD EPYC 9755, Intel Xeon, Intel Xeon Platinum 8488C).", "r²SCAN elastic band in our DFT code (194 atoms): 1,760 s on 32 vCPUs (AMD EPYC).", "HSE06 single point with a search for lower states in our DFT code, 7 runs (192 to 194 atoms): 42 to 80 s each on one H100.", "HSE06 relaxation in our DFT code (193 atoms): 240 s on 32 vCPUs (AMD EPYC).", "HSE06 relaxation of a reaction's end in our DFT code, 3 runs (192 to 194 atoms): 29 to 38 s each on one H100.", "HSE06 elastic band in our DFT code (194 atoms): 308 s on one H100.", "HISS single point with a search for lower states in our DFT code, 5 runs (192 to 194 atoms): 58 to 89 s each on one H100.", "RPBE single point with a search for lower states in our DFT code, 5 runs (192 to 194 atoms): 207 to 673 s each on 16 vCPUs (AMD EPYC, Intel Xeon, Intel Xeon 6975P-C).", "r²SCAN+rVV10 single point with a search for lower states in our DFT code, 5 runs (192 to 194 atoms): 232 to 669 s each on 16 vCPUs (AMD EPYC, AMD EPYC 9755, Intel Xeon).", "LC-ωPBE single point with a search for lower states in our DFT code, 4 runs (192 to 194 atoms): 92 to 146 s each on one H100.", "LC-ωPBE single point with a search for lower states in our DFT code (193 atoms): 3,825 s on 32 vCPUs (Intel Xeon).", "r²SCAN displacements of hydrogen in our DFT code, 3 runs (194 atoms): 1,076 to 1,535 s each on 16 vCPUs (AMD EPYC, AMD EPYC 9755, Intel Xeon)."]}